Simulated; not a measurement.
{"formula": "ZrSiO4", "space_group": "I4_1/a", "property": "refractive index and optical absorption", "method": {"name": "r²SCAN by independent particles, moved to HSE06's gap, without excitons, local fields, phonons or spin–orbit coupling", "program": "dft", "known_error": "In our tests on 54 crystals with direct gaps over 1.2 eV, it missed the refractive index measured below the gap by 3% on average, while Abbe numbers were about a quarter too high, and absorption near the edge was often only half the measured."}, "notes": ["The remaining notes are on the crystal's structure and ground state.", "The measured crystal that matches it was made under high pressure, and may be only metastable at normal pressure.", "A real form can lie above another if it is made at high pressure or temperature. DFT can also misrank two forms, as r²SCAN puts rutile above anatase, and hcp Co above bcc.", "The gap in r²SCAN is typically 20 to 30% too narrow, by our tests."], "values": {"refractive_index_at_long_wavelengths": 1.97, "electronic_permittivity": 3.88, "refractive_index_at_589_nm": 2.0, "refractive_index_at_589_nm_by_polarisation": {"across c": 2.0, "along c": 1.98}, "birefringence_at_long_wavelengths": 0.017, "birefringence_at_589_nm": 0.019, "abbe_number": 51, "onset_of_direct_absorption_at_1_per_μm_eV": 6.09, "onset_above_band_gap_eV": 0.1, "onset_of_direct_absorption_at_10_per_μm_eV": 6.15, "direct_absorption_at_589_nm_per_μm": 0, "efficiency_of_an_ideal_solar_cell_0.5_μm_thick_by_direct_absorption_percent": 0.0}, "measured": ["Measured on ZrSiO4 (phase not stated): electronic permittivity 3.8 (refractive index squared).", "Measured on ZrSiO4 (zircon, I41/amd): electronic permittivity 3.84 (above 10^12 Hz).", "Measured on ZrSiO4 (zircon, I41/amd): refractive index 1.923 (at 589 nm, approximate).", "Measured on ZrSiO4 (zircon, I41/amd): refractive index 1.93 (at 589 nm, in the basal plane, high (crystalline) zircon).", "Measured on ZrSiO4 (zircon, I41/amd): refractive index 2.01 (at 589 nm, along c, synthetic).", "Measured on ZrSiO4 (zircon, I41/amd): refractive index 1.95 (average).", "Measured on ZrSiO4 (zircon, I41/amd): refractive index 1.96 (single crystal, at 590 nm, in the basal plane, high zircon).", "Measured on ZrSiO4 (zircon, I41/amd): refractive index 1.96 (single crystal, at 589 nm, along c, natural, 1.3 wt% HfO2).", "Measured on ZrSiO4 (zircon, I41/amd): refractive index 1.923 (at 589.3 nm, 293 K).", "Measured on ZrSiO4 (zircon, I41/amd): refractive index 1.925 (at 589 nm, in the basal plane, natural lunar, colorless).", "Measured on ZrSiO4 (zircon, I41/amd): refractive index 1.968 (at 589 nm, along c, approximate value).", "Measured on ZrSiO4 (zircon, I41/amd): size of the birefringence 0.059 (at 589 nm, high type).", "Measured on ZrSiO4 (zircon, I41/amd): size of the birefringence 0.059 (at 589 nm)."], "structure": {"origin_choice": 2, "cell": {"a": 4.739, "c": 10.534}, "sites": [["Zr", "4a", 0, 0.25, 0.125], ["Si", "4b", 0, 0.25, 0.625], ["O", "16f", 0.157, 0.0087, 0.2977]], "relaxed_in": "r²SCAN", "starting_structure": "a measured one from the Crystallography Open Database"}, "ground_state": {"method": "r²SCAN", "program": "dft", "energy_above_hull_meV_per_atom": 69, "magnetic_order": "none"}, "notes_on_the_results": {"notes": ["Every transition is moved up by 1.25 eV, which makes the least direct gap 6.09 eV, as in HSE06. The band gap in HSE06 is 5.98 eV, and without phonons nothing is absorbed between the two.", "The transition across r²SCAN's least direct gap, at Γ, is allowed: its Kane energy 2|p|²/m is 1.2 eV, as a mean over polarisations (1.8 across c and 0.00 along c). That is summed over the 2 transitions within about 0.03 eV of the lowest.", "Some polarisation reaches 1 per μm at 6.09 eV, and at 6.27 eV all of them do, a spread of 0.18 eV. By axis, it is first reached at 6.09 eV across c and 6.27 eV along c.", "Up to 13 eV, the mean ε₂, smoothed, has peaks of 1.7 at 6.4 eV, 5.3 at 9.6 eV and 7.2 at 10.7 eV.", "The onsets share the error of HSE06's gap. In our tests on crystals other than halides to which it gave 4 to 6 eV, HSE06 missed 14 measured band gaps by 0.4 eV on average, nearly always too narrow, and 28 edges of absorption by as much, either way.", "The remaining notes are on the crystal's structure and ground state.", "The crystal lies 69 meV per atom above another structure of this formula, a measured one (COD 9002555) in space group I4_1/amd."]}, "run_times": {"this_property": ["HSE06 single point with band energies (12 atoms, 4×4×4 k-mesh, bands at 2 k-points): 28 s on 16 vCPUs (AMD EPYC).", "r²SCAN single point with independent-particle optics, 2 runs (12 atoms, 144 k-points): 13 s (1 k-point for the optics, 31 empty bands) and 4.8 min (40 empty bands) on 4 vCPUs (AMD EPYC).", "Together these used 27 vCPU-minutes."]}}